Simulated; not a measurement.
{"formula": "BaYGaS4", "space_group": "P2_1/m", "property": "refractive index and optical absorption", "method": {"name": "r²SCAN+rVV10 by independent particles, moved to HSE06's gap, without excitons, local fields, phonons or spin–orbit coupling", "program": "dft", "known_error": "In our tests on 54 crystals with direct gaps over 1.2 eV, it missed the refractive index measured below the gap by 3% on average, while Abbe numbers were about a quarter too high, and absorption near the edge was often only half the measured."}, "notes": ["The onsets share the error of HSE06's gap. In our tests on 150 semiconductors to which it gave 1 to 4 eV, HSE06 missed the measured gap by 0.3 eV on average, and was up to about 1 eV too narrow in ionic ones.", "Coordinates of k are in the reciprocal axes of the conventional cell.", "The remaining notes are on the crystal's structure and ground state.", "The gap in r²SCAN+rVV10 is typically 20 to 30% too narrow, by our tests."], "values": {"refractive_index_at_long_wavelengths": 2.32, "electronic_permittivity": 5.39, "refractive_index_at_589_nm": 2.43, "refractive_index_at_589_nm_by_polarisation": {"along b": 2.39, "at 51° from a": 2.41, "at 33° from c": 2.47}, "birefringence_at_long_wavelengths": 0.079, "birefringence_at_589_nm": 0.08, "abbe_number": 17, "onset_of_direct_absorption_at_1_per_μm_eV": 3.79, "onset_above_band_gap_eV": 1.14, "onset_of_direct_absorption_at_10_per_μm_eV": 4.22, "direct_absorption_at_589_nm_per_μm": 0, "efficiency_of_an_ideal_solar_cell_0.5_μm_thick_by_direct_absorption_percent": 0.7}, "structure": {"cell": {"a": 6.471, "b": 6.64, "c": 8.386, "beta": 107.94}, "sites": [["Ba", "2e", 0.2484, 0.25, 0.4388], ["Y", "2e", 0.2754, 0.25, 0.946], ["Ga", "2e", 0.7292, 0.25, 0.8237], ["S", "2e", 0.924, 0.25, 0.644], ["S", "2e", 0.9484, 0.25, 0.0868], ["S", "4f", 0.4895, 0.508, 0.7811]], "relaxed_in": "r²SCAN+rVV10", "starting_structure": "a calculated one from the Alexandria database"}, "ground_state": {"method": "r²SCAN+rVV10", "program": "dft", "energy_above_hull_meV_per_atom": 58, "magnetic_order": "none"}, "notes_on_the_results": {"notes": ["Every transition is moved up by 0.56 eV, which makes the least direct gap 2.87 eV, as in HSE06. The band gap in HSE06 is 2.65 eV, and without phonons nothing is absorbed between the two.", "The transition across r²SCAN+rVV10's least direct gap, at the zone-boundary point k = (0.5, 0, 0), is forbidden or nearly so: its Kane energy 2|p|²/m is under 0.01 eV. The first transition at that point whose mean Kane energy is 1 eV or more lies 1.03 eV higher.", "Direct absorption that is under 1 per μm, but can still matter in a thick piece, begins at the least direct gap of 2.87 eV.", "Some polarisation reaches 1 per μm at 3.58 eV, and at 3.90 eV all of them do, a spread of 0.32 eV. The first polarisation lies along b and the last nearly perpendicular to the bc plane, 90° apart.", "Up to 10 eV, the mean ε₂, smoothed by 0.1 eV, has a peak of 9.6 at 6.6 eV.", "Sunlight (AM1.5G) offers 4.5 mA/cm² above the band gap of 2.65 eV, of which a film 500 nm thick on a mirror, with no reflection at its front, absorbs 0.3 by direct transitions. With only the radiative loss of a perfect absorber with that gap, a film's efficiency would be 0.7%."]}, "run_times": {"this_property": ["HSE06 single point with band energies (14 atoms, 30 k-points, bands at 3 k-points): 24 s on 16 vCPUs (AMD EPYC).", "r²SCAN+rVV10 single point with independent-particle optics (14 atoms, 60 k-points, 141 bands, k·p interpolation between the k-points): 93 s on 4 vCPUs (AMD EPYC).", "r²SCAN+rVV10 single point with independent-particle optics (14 atoms, 60 k-points, 1 k-point for the optics, 45 empty bands): 42 s on 4 vCPUs (AMD EPYC).", "Together these used 15 vCPU-minutes."]}}